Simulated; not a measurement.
{"formula": "YZnSi", "space_group": "P-6m2", "property": "electric field gradients and quadrupole couplings", "method": {"name": "r²SCAN", "program": "dft", "known_error": "In our tests on 74 crystals, 83 quadrupole couplings of various elements lay typically 10% from the measured ones, and within 25% four times in five, though small ones can be far off."}, "notes": ["The gradients are for atoms at rest. Vzz is the tensor's principal value of largest size. A coupling is the size of eQVzz/h, for the isotope's tabulated quadrupole moment Q (Stone, IAEA, INDC(NDS)-0833, 2021)."], "caution": "Some of these results are doubtful; see the notes after them.", "structure": {"cell": {"a": 4.083, "c": 4.07}, "sites": [["Y", "1a", 0, 0, 0], ["Zn", "1d", "1/3", "2/3", 0.5], ["Si", "1f", "2/3", "1/3", 0.5]], "relaxed_in": "r²SCAN", "starting_structure": "a calculated one from the Materials Project"}, "values": {"sites": {"Y": {"Vzz_1e21_V_per_m2": 1.37, "asymmetry": 0.0}, "Zn": {"Vzz_1e21_V_per_m2": 2.35, "asymmetry": 0.0, "Vzz_axis": "along c", "isotope": "67Zn", "quadrupole_coupling_size_MHz": 6.94, "highest_NQR_line_MHz": 2.08}, "Si": {"Vzz_1e21_V_per_m2": -0.27, "asymmetry": 0.0}}}, "ground_state": {"method": "r²SCAN", "program": "dft", "energy_above_hull_meV_per_atom": 0, "magnetic_order": "none"}, "notes_on_the_results": {"notes": ["At Y and Si, a coarser mesh of k-points may change the gradient by up to a quarter, or by 0.04 × 10²¹ V/m² where it is small."]}, "run_times": {"this_property": ["r²SCAN single point with electric field gradients (3 atoms, 20,412 k-points): 13 s on 16 vCPUs (AMD EPYC).", "r²SCAN single point with electric field gradients (3 atoms, 20×20×20 k-mesh): 26 s on 4 vCPUs (AMD EPYC).", "Together these used 5.2 vCPU-minutes."]}}